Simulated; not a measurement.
{"formula": "NaAl11O17", "space_group": "P6_3/mmc", "property": "the elastic constants, and the bulk, shear and Young's moduli", "method": {"name": "small strains, starting from the crystal as relaxed in SCAN", "program": "VASP 6.6.1", "run_in": "SCAN", "as_run": ["VASP strained the relaxed crystal, in SCAN."], "in_general": "The cell is strained slightly along each independent direction, its atoms are relaxed, and the elastic constants are read from the stresses, in the ground state's own method and magnetic order. The moduli are Hill's means for a dense polycrystal at 0 K. They say how a perfect crystal gives at first, and nothing of when it yields or breaks. Our DFT code, VASP or ABINIT gives the forces and stresses, and our own scripts fit the constants to them. Outside our DFT code they also relax the atoms, and they correct VASP's stress for its cutoff.", "caveats": ["Real β-alumina has extra Na and O, disordered in its conducting planes. This is the ideal NaAl₁₁O₁₇."]}, "notes": ["VASP strained the relaxed crystal, in SCAN."], "caution": "Some of these results are doubtful; see the notes after them.", "values": {"bulk_modulus_in_GPa": null, "shear_modulus_in_GPa": null, "Young's_modulus_in_GPa": null}, "structure": {"cell": {"a": 5.584, "c": 22.532}, "sites": [["Na", "2c", "1/3", "2/3", 0.25], ["Al", "2a", 0, 0, 0], ["Al", "4f", "1/3", "2/3", 0.5249], ["Al", "4f", "1/3", "2/3", 0.6754], ["Al", "12k", 0.1675, 0.335, 0.1067], ["O", "2d", "1/3", "2/3", 0.75], ["O", "4e", 0, 0, 0.1413], ["O", "4f", "1/3", "2/3", 0.0554], ["O", "12k", 0.1571, 0.3142, 0.5498], ["O", "12k", 0.4968, 0.9936, 0.1459]], "relaxed_in": "SCAN", "starting_structure": "a calculated one from the Materials Project"}, "notes_on_the_results": {"notes": ["Stiffness: a strain of about 1% moves atoms by up to 0.17 Å, too far for the stresses to be taken as linear in it, so there are no reliable elastic constants. The crystal is very soft along that motion, or unstable. Atoms of the site Na move furthest, one of them roughly along [1−10], under the strain ε₁ = −0.3%, ε₂ = −0.7%, ε₄ = −0.8%, ε₅ = +1.3%, ε₆ = −0.9% (x along a and y in the plane of a and b).", "A linear fit to the stresses all the same gives, in GPa, C₁₁ = 353, C₁₂ = 139, C₁₃ = 71.2, C₃₃ = 282, C₄₄ = 41.0 (atoms relaxed under strains of about 1%, x along a and y in the plane of a and b). Hill's mean of those gives a bulk modulus of 170 GPa and a shear modulus of 75.6 GPa. These numbers may be far off, and don't count as results."]}, "run_times": {"this_calculation": ["The learned potential PET-OMat, finite-difference Hessian to precondition DFT's relaxation, 4 runs (58 atoms): 15 to 28 s each on 4 vCPUs (AMD EPYC), summing to 86 s.", "VASP, SCAN relaxation in a fixed cell for the elastic constants, 2 runs (58 atoms, 54 k-points, 3 steps): 23 to 30 min each on 16 vCPUs.", "VASP, SCAN relaxation in a fixed cell for the elastic constants (58 atoms, 54 k-points, 13 steps): 1.8 h on 32 vCPUs (AMD EPYC).", "VASP, SCAN relaxation in a fixed cell for the elastic constants, unconverged (58 atoms, 54 k-points, 26 steps): 2.5 h on 32 vCPUs (AMD EPYC).", "VASP, SCAN single point for the elastic constants (58 atoms, 54 k-points): 11 min on 16 vCPUs (AMD EPYC).", "Together these used 156 vCPU-hours."]}}